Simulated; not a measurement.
{"formula": "Zn3Ga8", "space_group": "Pm-3m", "property": "Bader charges", "method": {"name": "r²SCAN, with Bader's analysis of the density", "program": "our DFT code", "known_error": "In our tests on over 100 crystals, our DFT code's and VASP's mean charges of an element differed by 0.01 e in the median, and by about 0.3 e at most, in perchlorates, where our DFT code's match a calculation with all the electrons."}, "notes": ["A Bader charge is not an oxidation state: in a salt it's usually smaller, and in an alloy it also counts how the atoms share the space.", "Our own script averages the atoms' charges, and gives any maximum of the density on a bond between two like atoms of a non-metal or metalloid to those atoms.", "Electrons between the atoms, as in an electride, count as an atom's unless the density has a maximum there."], "values": {"mean_charges_e": {"Zn": -0.12, "Ga": 0.05}, "mean_basin_volumes_Å3": {"Zn": 15.8, "Ga": 18.9}}, "structure": {"cell": {"a": 5.836}, "sites": [["Zn", "3c", 0, 0.5, 0.5], ["Ga", "8g", 0.2311, 0.2311, 0.2311]], "relaxed_in": "r²SCAN", "starting_structure": "a calculated one from the Alexandria database"}, "ground_state": {"method": "r²SCAN", "program": "our DFT code", "energy_above_hull_meV_per_atom": 58, "magnetic_order": "none"}, "notes_on_the_results": {"notes": ["The remaining notes are on the crystal's structure and ground state.", "The crystal's relaxation began in space group R-3m with 11 atoms in the primitive cell, and ended within 0.03 Å of the higher symmetry of space group Pm-3m."]}, "run_times": {"this_property": ["Our DFT code, r²SCAN single point with Bader charges (11 atoms, 500 k-points): 29 s on 4 vCPUs (AMD EPYC)."]}}